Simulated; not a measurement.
{"formula": "Sr3Pd", "space_group": "Pnma", "property": "electric field gradients and quadrupole couplings", "method": {"name": "r²SCAN", "program": "our DFT code", "known_error": "In our tests on 74 crystals, 83 quadrupole couplings of various elements lay typically 10% from the measured ones, and within 25% four times in five, though small ones can be far off."}, "notes": ["The gradients are for atoms at rest. Vzz is the tensor's principal value of largest size. A coupling is the size of eQVzz/h, for the isotope's tabulated quadrupole moment Q (Stone, IAEA, INDC(NDS)-0833, 2021). A site's number counts its element's sites in the structure's order.", "The gradient at Pd is what is left of large parts that cancel. In our repeats of gradients over 0.3 × 10²¹ V/m² that passed our other checks, our DFT code's and VASP's sizes differed by over a quarter at 3 of 36 sites of Pd and 12 of 55 of Pt."], "caution": "Some of these results are doubtful; see the notes after them.", "values": {"sites": {"Sr1": {"Vzz_1e21_V_per_m2": -5.25, "asymmetry": 0.26, "isotope": "87Sr", "quadrupole_coupling_size_MHz": 38.7, "highest_NQR_line_MHz": 6.42}, "Sr2": {"Vzz_1e21_V_per_m2": 2.78, "asymmetry": 0.87, "isotope": "87Sr", "quadrupole_coupling_size_MHz": 20.5, "highest_NQR_line_MHz": 3.19}, "Pd": {"Vzz_1e21_V_per_m2": 4.97, "asymmetry": 0.74, "Vzz_axis": "along a", "isotope": "105Pd", "quadrupole_coupling_size_MHz": 79.2, "highest_NQR_line_MHz": 21.9}}}, "structure": {"cell": {"a": 8.114, "b": 10.792, "c": 7.205}, "sites": [["Sr", "4c", 0.0499, 0.25, 0.1589], ["Sr", "8d", 0.1684, 0.0732, 0.674], ["Pd", "4c", 0.3799, 0.25, 0.9509]], "relaxed_in": "r²SCAN", "starting_structure": "a guess, made by putting other elements into another crystal's structure, and relaxing or resizing it with learned potentials"}, "ground_state": {"method": "r²SCAN", "program": "our DFT code", "energy_above_hull_meV_per_atom": 13, "magnetic_order": "none"}, "notes_on_the_results": {"notes": ["By Löwdin's projections, Pd's d orbitals hold 9.47 electrons, and dxy + dx²−y² − (dxz + dyz)/2 − dz² is +0.01, with z along the axis of Vzz. These counts move charge from anions to cations, so they compare only between sites with like neighbours, and to about 0.03 electron. A positive imbalance makes Vzz more positive, but uneven p orbitals, which aren't counted, often outweigh it.", "At Sr1 and Sr2, a coarser mesh of k-points may change the gradient by up to a quarter, or by 0.04 × 10²¹ V/m² where it is small.", "Where the asymmetry is near 1, Vzz's sign and axis say little."]}, "run_times": {"this_property": ["Our DFT code, r²SCAN single point with electric field gradients, 2 runs (16 atoms): 17 s (144 k-points) and 18 s (320 k-points) on 16 vCPUs.", "Our DFT code, r²SCAN single point (16 atoms, 144 k-points): 16 s on 16 vCPUs (AMD EPYC).", "Together these used 14 vCPU-minutes."]}}